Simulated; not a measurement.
{"formula": "TaVIr2", "space_group": "P4/mmm", "property": "magnetocrystalline anisotropy and orbital moments", "method": {"name": "r²SCAN with spin–orbit coupling, in the projected form, by second variation, summed by tetrahedra", "program": "dft", "known_error": "On 20 ferromagnetic metals in our tests, given their measured structures and orders, it had the measured easy direction for 16 and the anisotropy constant within a factor of two for 10, but another order can reverse its sign. r²SCAN has no unique form for spins that can tilt. On 60 random magnets with small cells, in the DFT code but with smearing, older PAW data and coarser k-meshes, the spin–orbit part in its multicollinear form, which we trust less, differed from the projected form's by a median of 21%, and had the other sign for 6. In the projected form, second variation came within 10% of self-consistent runs for 56 of the 58 of those that had both."}, "notes": ["With so heavy an element, second variation can be a third off a self-consistent result.", "The anisotropy is for 0 K, and includes the dipolar energy. We haven't tested the orbital moments against measurements.", "The remaining notes are on the crystal's structure and ground state.", "r²SCAN can give a metal moments that are too large, or that the real one lacks, and can choose the wrong order."], "caution": "The crystal's structure or ground state is in some doubt; see the notes after the results.", "structure": {"cell": {"a": 2.828, "c": 7.383}, "sites": [["Ta", "1a", 0, 0, 0], ["V", "1b", 0, 0, 0.5], ["Ir", "2h", 0.5, 0.5, 0.271]], "relaxed_in": "r²SCAN", "starting_structure": "a calculated one from the Alexandria database"}, "values": {"anisotropy_constant_MJ_per_m3": 0.8, "anisotropy_energy_meV_per_magnetic_atom": 0.3, "easy_axis": "c", "hard_axis": "b", "direction_is_clear_of_the_k_point_error": true, "orbital_moments_μB": {"spins along c": {"V": 0.061}, "spins along a": {"V": 0.023}}}, "ground_state": {"method": "r²SCAN", "program": "dft", "energy_above_hull_meV_per_atom": 36, "magnetic_order": "antiferromagnetic"}, "notes_on_the_results": {"notes": ["In the calculated order, spins are opposed in 1/4 of the V–V pairs at 2.83 Å and in half at 4.00 Å. The real crystal's pattern can be another.", "Spin–orbit coupling is added to the collinear state by second variation. In r²SCAN the spin moments within atomic spheres are V ±0.83 μB.", "The easiest direction is c. Spins along a cost 0.296 meV per magnetic atom more, and along b, the hardest, 0.441. The barrier between the first two is K = 0.80 MJ/m³, to within about 0.06 from the k-points and how they are summed. The order has less symmetry than the crystal, and this is for the domain whose spins are reversed by the shortest step along b and kept by that along a.", "In meV per magnetic atom, the energy along a less that along c is made of +0.315 from spin–orbit coupling in second variation with smearing, −0.012 from removing the smearing and −0.007 from the dipolar fields between the atoms (without a sample's shape). Half the change in each element's spin–orbit energy is Ta +0.095, V −0.059, Ir +0.290. That splits what two elements cause together equally between them, and would add up to the first part if second order were exact.", "Orbital moments are means over a site's atoms, projected on orthogonalised (Löwdin) atomic orbitals, in second variation, and positive where parallel to the atom's spin.", "The dipolar part is summed over the spin density of the run without spin–orbit coupling. It leaves out each atom's field on itself, taking an atom to be all the points that lie nearest to it.", "In its projected form, r²SCAN sees the spin density only along the direction that is being tested, so a tilt of the spins away from that direction has no exchange field.", "The finest k-mesh has 5,400 points. The directions' energies are summed on it by tetrahedra, which have no smearing but converge more slowly with the k-mesh. The density, the spin and orbital moments and the elements' shares have a Gaussian smearing of 0.1 eV. The PAW data and the cutoff, of 627 eV, are the defaults of the DFT code.", "The remaining notes are on the crystal's structure and ground state.", "In its magnetic order, a distortion shifts atoms by up to 0.04 Å, which is averaged out in the structure that is given."]}, "run_times": {"this_property": ["r²SCAN single point (16 atoms, 200 k-points, spin-polarised): 1.7 min on 8 vCPUs (Intel Xeon).", "NumPy and SciPy, dipolar sum over the spin density: 10 s on 8 vCPUs (Intel Xeon).", "r²SCAN single point with force-theorem magnetic anisotropy, continued from the converged state, 2 runs (16 atoms, 200 k-points, spin-polarised): 17 min (1,600-point k-mesh for the non-self-consistent bands) and 30 min (5,400-point k-mesh for the non-self-consistent bands) on 8 vCPUs (Intel Xeon).", "Together these used 6.6 vCPU-hours."]}}